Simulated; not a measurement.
{"formula": "MgNi4Bi", "space_group": "F-43m", "property": "Bader charges", "method": {"name": "r²SCAN, with Bader's analysis of the density", "program": "our DFT code", "known_error": "In our tests on over 100 crystals, our DFT code's and VASP's mean charges of an element differed by 0.01 e in the median, and by about 0.3 e at most, in perchlorates, where our DFT code's match a calculation with all the electrons."}, "notes": ["A Bader charge is not an oxidation state: in a salt it's usually smaller, and in an alloy it also counts how the atoms share the space.", "Our own script averages the atoms' charges, and gives any maximum of the density on a bond between two like atoms of a non-metal or metalloid to those atoms.", "Electrons between the atoms, as in an electride, count as an atom's unless the density has a maximum there.", "The values leave out spin–orbit coupling."], "values": {"mean_charges_e": {"Mg": 1.62, "Ni": -0.42, "Bi": 0.07}, "mean_basin_volumes_Å3": {"Mg": 5.6, "Ni": 13.8, "Bi": 21.9}}, "structure": {"cell": {"a": 6.918}, "sites": [["Mg", "4a", 0, 0, 0], ["Ni", "16e", 0.6257, 0.6257, 0.6257], ["Bi", "4c", 0.25, 0.25, 0.25]], "relaxed_in": "r²SCAN", "starting_structure": "a calculated one from the Alexandria database"}, "ground_state": {"method": "r²SCAN", "program": "our DFT code", "energy_above_hull_meV_per_atom": 144, "magnetic_order": "none"}, "run_times": {"this_property": ["Our DFT code, r²SCAN single point with Bader charges (6 atoms, 10×10×10 k-mesh): 9 s on 4 vCPUs (AMD EPYC)."]}}